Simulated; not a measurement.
{"fragment": "CH3CHI", "formula": "C2H4I", "covered_by": "dmbd*, 2 in the cell, or 1.3 a nm²", "abbreviations": {"dmbd": "2,3-dimethylbutadiene, C6H10"}, "face": "Ru(0001)", "about": "Part of a network of reactions for the thermal atomic layer deposition of Ru on itself. The slab was cut from the crystal at rev-vdW-DF2's lattice (a = 2.711, c = 4.276 Å), and is 6.4 Å thick, with its lowest 50% of atoms held. In rev-vdW-DF2's tests of this slab with Cl, CO and an adatom, a finer k-mesh than the energies' moved an energy of adsorption by up to 0.01 eV (0.5%), a wider cell (where the site was the same) by 0.01 eV (0.6%), and more held layers by 0.07 eV (3.3%), where the percentages are of those energies' mean size.", "method": "Plane-wave PAW DFT in our DFT code. rev-vdW-DF2 made the structures and vibrations, from starts that learned potentials proposed, and r²SCAN+rVV10, optB88-vdW and RPBE are single points on those structures. optB88-vdW is close kin to rev-vdW-DF2, so their agreement shows little. RPBE has no dispersion, so it binds large fragments too weakly, to the slab and to each other. A star marks what is adsorbed. Energies are electronic, with no zero-point energy unless they say so. PET-MAD ran with D3 dispersion. The slab is Ru100, with its lowest 50 atoms held, in a cell of 1.59 nm² by 25 Å, with a dipole correction. Its k-mesh is 2×2 shifted for structures and 3×3 shifted for energies, which are extrapolated from a Gaussian smearing of 0.2 eV. Each energy had a search for lower electronic states. rev-vdW-DF2's also tested for a magnet, and the other methods have spin only where it found one. In a bond or a structure the slab's atoms are marked (s) and the layer's (l), and z is from the slab's highest atom under the layer alone. Atoms count as bonded within 1.22 times the sum of their covalent radii plus 0.1 Å, and hollows of different stacking aren't told apart. Wavenumbers are with the slab held still, so by the reduced mass the stretch of a bond to one of its atoms is too low, by up to about half where that atom is much the lighter. The layer is held still too, so the stretch of a heavy atom's bond to one of its light atoms can be several times too low. The layer's copies are spectators, and whatever the equation names is added to them. Every structure has that same count, which stay whole on the slab but are arranged anew, and its energy is taken against the layer alone, as its own search arranged it, which needn't be the lowest way. What is added can squeeze the spectators into the rest of a small cell, which can cost more than on a wide face at this coverage. Only a metal atom that is added, bare or in a complex, may bond to spectators, and not if one of its ligands is their like. Any other bond to one counts as another species, and so as another step. Whether such a layer would form, or last at a process's temperature, isn't tested here.", "the_layer_alone_in_rev-vdW-DF2": {"copies_by_their_bonds": {"C to 1 Ru (×2); C to 2 Ru; C to 3 Ru; H to 1 Ru (×2)": 1, "C to 1 Ru (×3); C to 3 Ru": 1}}, "known_errors": ["Against 9 binding energies of H, O and small molecules on Ru, Rh and Ir, derived from measurements, the mean absolute error was 0.33 eV (29% of the mean size) in rev-vdW-DF2, 0.49 (43%) in r²SCAN+rVV10, 0.33 (29%) in optB88-vdW and 0.29 (25%) in RPBE. In rev-vdW-DF2, all of them were too strong. RPBE's error is mostly that of NH₃ and two alkanes, which it binds too weakly or not at all. In rev-vdW-DF2, 7 differences between them of over 0.2 eV (0.61 on average) were 25% off, and 100% had the right sign. So rev-vdW-DF2 missed our pass mark (0.2 eV and 25%, with differences under 50% off and 85% right in sign). Trends between faces are barely tested. No measured case had a halogen, a precursor or a large ligand, or was on Mo or a compound.", "That check is of clean faces. Among spectators only two values were checked, water's binding among O on Ru and CO's barrier to burning among O on Rh (with 0.44 of a layer, against the measured 0.5), and the mean absolute error was 0.18 eV (20% of the mean size) in rev-vdW-DF2, 0.33 (37%) in r²SCAN+rVV10, 0.18 (21%) in optB88-vdW and 0.27 (30%) in RPBE. These are too few for a pass.", "A lower arrangement may exist. A fragment that is no step's reactant has seldom had such a start.", "Of 161 random states and tops on covered faces, a search twice as long from another seed found one lower by over 0.1 eV for 29 (18%), by 1.12 eV at most, and only a higher one for 25. It found one for 1 of the 2 that had none.", "In 14 random cases with no spin in the narrower cells, VASP's r²SCAN+rVV10 gave the saddles' heights over their two ends within 0.008 eV of this program's on average (1.0% of their mean size), and 0.04 eV at worst."], "search": "The learned potential PET-MAD relaxed 73 starts, and then 32 changes to the lowest. Some were set aside, as it broke up (35 starts); a spectator broke up (3 starts). Another learned potential relaxed the lowest again. DFT relaxed 4 of the proposed structures.", "reaction": "2 CH4(g) + HI(g) → CH3CHI* + 2.5 H2(g)", "its_energy_eV": {"covered": {"rev-vdW-DF2": 1.98, "r²SCAN+rVV10": 2.1, "optB88-vdW": 2.05, "RPBE": 3.36, "range": "1.38 eV, 58% of their mean size (0.12 eV without RPBE)", "signs": "agree"}, "clean": {"rev-vdW-DF2": 1.88, "r²SCAN+rVV10": 1.93, "optB88-vdW": 2.0, "RPBE": 3.33}}, "rise_from_the_clean_face_eV": {"rev-vdW-DF2": 0.1, "r²SCAN+rVV10": 0.17, "optB88-vdW": 0.05, "RPBE": 0.03, "range": "0.14 eV, of values near zero (0.12 eV without RPBE)", "signs": "too near zero to tell"}, "in_rev-vdW-DF2": {"bonded": "H to 1 Ru; I to 3 Ru", "bonded_on_the_clean_face": "C to 1 Ru; H to 1 Ru (×2); I to 3 Ru", "bonds_to_the_slab_Å": {"H2–Ru(s)": [1.95], "I7–Ru(s)": [2.75, 2.77, 3.1]}, "own_bonds_Å": {"C1–H2": 1.23, "C1–H3": 1.1, "C1–H4": 1.1, "C1–C5": 1.43, "C5–H6": 1.1, "C5–I7": 2.14}, "bader_charge_e": -0.07, "bader_charges_e": {"C1": -0.01, "H2": -0.04, "H3": 0.03, "H4": 0.03, "C5": -0.32, "H6": 0.03, "I7": 0.19}, "work_function_eV": {"the_layer_alone": 4.05, "with_it": 4.04}, "wavenumbers_cm-1": "49 53 71 99 144 165 278 391 449 569 844 929 1047 1149 1162 1281 1393 1698 2932 2993 3025", "to_the_nearest_spectators_Å": ["H3–H(l) 2.44", "H3–H(l) 2.72"], "structure_Å": "C1 0.00 0.00 2.90; H2 0.51 -0.22 1.81; H3 0.23 -0.92 3.45; H4 -1.07 0.03 2.64; C5 0.53 1.18 3.51; H6 1.54 1.18 3.93; I7 0.32 2.92 2.28; Ru(s) 0.34 0.06 -0.12; Ru(s) -1.04 2.48 -0.07; Ru(s) 1.68 2.50 -0.10; Ru(s) 0.34 4.88 -0.13; H(l) 0.67 -3.27 2.94; H(l) 2.87 -1.42 2.97"}, "notes": ["Some of the clean face's values are from a cell of another width."], "doubts": ["Some of these results are doubtful; see the notes after them."], "notes_on_the_results": {"doubts": ["In rev-vdW-DF2 1 of 3 starts of CH3CHI* on the clean face didn't stay as they were. The lowest of those became CH3CH* + I*, 3.35 eV below the given state, which may be short-lived."]}, "run_times": ["a search for a fragment's layers with the learned potential PET-MAD (212 atoms): 4,407 s on 16 vCPUs (AMD EPYC).", "anneals by molecular dynamics, and relaxations with a learned potential, and not DFT (132 atoms): 113 s on one shared H100.", "relaxations with a learned potential, and not DFT, 2 runs (132 to 139 atoms): 1 s each on one shared H100.", "rev-vdW-DF2 relaxation of a slab in our DFT code, 8 runs (132 to 139 atoms): 158 to 733 s each on 16 vCPUs (AMD EPYC, Intel Xeon).", "a run of our DFT code that needed more memory (132 atoms): 815 s on 16 vCPUs (AMD EPYC).", "rev-vdW-DF2 single point on a slab in our DFT code, with a search for lower electronic states (132 atoms): 463 s on 32 vCPUs (AMD EPYC).", "a search for a fragment's poses with the learned potential PET-MAD (107 atoms): 808 s on 16 vCPUs (AMD EPYC).", "a search for a fragment's poses among spectators with the learned potential PET-MAD (139 atoms): 681 s on 16 vCPUs (AMD EPYC).", "r²SCAN+rVV10 single point on a slab in our DFT code, with a search for lower electronic states, 2 runs (132 to 139 atoms): 349 to 421 s each on 16 vCPUs (AMD EPYC).", "optB88-vdW single point on a slab in our DFT code, with a search for lower electronic states, 2 runs (132 to 139 atoms): 102 to 161 s each on 16 vCPUs (AMD EPYC, Intel Xeon).", "RPBE single point on a slab in our DFT code, with a search for lower electronic states, 2 runs (132 to 139 atoms): 103 to 155 s each on 16 vCPUs (AMD EPYC, Intel Xeon).", "rev-vdW-DF2 single point on a slab in our DFT code, with a search for lower electronic states, 3 runs (132 to 139 atoms): 83 to 1,311 s each on 16 vCPUs (AMD EPYC).", "rev-vdW-DF2 force constants of an adsorbate by finite differences in our DFT code, 2 runs (139 atoms): 687 to 2,052 s each on 16 vCPUs (AMD EPYC, Intel Xeon)."]}